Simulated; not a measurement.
{"formula": "Na4BeP2", "space_group": "R-3m", "property": "electric field gradients and quadrupole couplings", "method": {"name": "r²SCAN", "program": "our DFT code", "known_error": "In our tests on 74 crystals, 83 quadrupole couplings of various elements lay typically 10% from the measured ones, and within 25% four times in five, though small ones can be far off."}, "notes": ["The gradients are for atoms at rest. Vzz is the tensor's principal value of largest size. A coupling is the size of eQVzz/h, for the isotope's tabulated quadrupole moment Q (Stone, IAEA, INDC(NDS)-0833, 2021). A site's number counts its element's sites in the structure's order.", "The remaining notes are on the crystal's structure and ground state.", "The gap in r²SCAN is typically 20 to 30% too narrow, by our tests."], "values": {"sites": {"Na1": {"Vzz_1e21_V_per_m2": 0.0}, "Na2": {"Vzz_1e21_V_per_m2": 1.74, "asymmetry": 0.0, "Vzz_axis": "along c", "isotope": "23Na", "quadrupole_coupling_size_MHz": 4.37, "highest_NQR_line_MHz": 2.18}, "Be": {"Vzz_1e21_V_per_m2": -1.3, "asymmetry": 0.0, "isotope": "9Be", "quadrupole_coupling_size_MHz": 1.67, "highest_NQR_line_MHz": 0.833}, "P": {"Vzz_1e21_V_per_m2": -1.61, "asymmetry": 0.0}}}, "structure": {"cell": {"a": 4.922, "c": 23.305}, "sites": [["Na", "6c", 0, 0, 0.2087], ["Na", "6c", 0, 0, 0.3879], ["Be", "3a", 0, 0, 0], ["P", "6c", 0, 0, 0.0848]], "relaxed_in": "r²SCAN", "starting_structure": "a calculated one, made by putting other elements into a structure from the Materials Project or the Crystallography Open Database and relaxing it with the learned potential PET-OMat"}, "ground_state": {"method": "r²SCAN", "program": "our DFT code", "energy_above_hull_meV_per_atom": 9, "magnetic_order": "none"}, "repeats": [{"of": "a calculation of field gradients", "report": ["Electric field gradients at Na, by VASP in r²SCAN, for the crystal at rest. Vzz is the tensor's principal value of largest size, in 10²¹ V/m², and η its asymmetry. C_Q is the size of eQVzz/h, for ²³Na, which has spin 3/2 and Q = +104 mb. Every atom is held where it was in our DFT code's calculation of the field gradients.", "Na1: Vzz = +0.012 along c (towards a neighbouring P) and η = 0, so ²³Na has C_Q = 0.029 MHz and its NQR line at 0.015 MHz.", "Na2: Vzz = +1.83 along c and η = 0, so ²³Na has C_Q = 4.60 MHz and its NQR line at 2.30 MHz.", "Of these sites Na2 counts, since its gradient is the largest.", "Vzz at other sites: Be −1.57, P −1.79.", "In our tests in r²SCAN, gradients of over 10²¹ V/m² differed between the two codes by 2.5% in the median, and by 14% or more at one site in ten.", "The number of sites follows from the structure, which the repeat holds, so it isn't checked."]}], "notes_on_the_results": {"notes": ["At Na1, Vzz is under 0.005 in size, and is counted as zero."]}, "run_times": {"this_property": ["Our DFT code, r²SCAN single point with electric field gradients (7 atoms, 256 k-points): 9 s on 4 vCPUs (Intel Xeon)."]}}